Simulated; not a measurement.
{"formula": "ScWN3", "space_group": "P2_1/m", "property": "Seebeck coefficient against doping and temperature", "of": {"carriers": "holes"}, "method": {"name": "Boltzmann equation at a constant relaxation time, on r²SCAN's bands with spin–orbit coupling", "program": "The DFT code and BoltzTraP2 26.3.1", "known_error": "In our only tests with gaps over 1 eV in r²SCAN, on three oxides and TiCoSb, whose gaps reach 2.2 eV, it fell short of all 14 measured coefficients, typically by a third."}, "notes": ["BoltzTraP2 interpolated the bands from 359 k-points that symmetry leaves distinct, and misses further points near the edges by about 1 meV.", "Each mass is that of one parabolic band with as many holes and the same conductivity or Seebeck coefficient.", "The values without an axis are for grains of all orientations side by side. In so low a symmetry the axes are the conductivity's principal ones, which are found anew at each doping and temperature.", "While one sign of carrier conducts, the coefficient depends on how the relaxation time changes with energy, and not on its length. The second set of values has scattering in proportion to the density of states, which in doped crystals missed measurements by more, nearly always falling short, and sometimes had the wrong sign.", "Doping only moves the Fermi level in the static crystal's bands, which is crude at 10²¹ per cm³. Phonon drag and polarons are left out, and whether the crystal can be so doped or so heated isn't calculated.", "The remaining notes are on the crystal's structure and ground state.", "The gap in r²SCAN is typically 20 to 30% too narrow, by our tests."], "caution": "Some of these results are doubtful; see the notes after them.", "values": {"net_doping_per_cm3": [1e+18, 1e+19, 1e+20, 1e+21], "seebeck_coefficient_microvolt_per_K": {"300 K": [682, 483, 286, 98], "600 K": [757, 559, 361, 173], "900 K": [808, 610, 412, 220]}, "seebeck_coefficient_with_scattering_by_density_of_states_microvolt_per_K": {"300 K": [663, 465, 270, 81], "600 K": [724, 525, 327, 130], "900 K": [764, 566, 368, 174]}, "seebeck_coefficient_by_axis_microvolt_per_K": {"best conducting": {"300 K": [675, 476, 278, 82], "600 K": [730, 532, 334, 140], "900 K": [778, 580, 382, 195]}, "second": {"300 K": [699, 501, 305, 123], "600 K": [785, 587, 389, 198], "900 K": [831, 633, 435, 240]}, "third": {"300 K": [696, 498, 302, 141], "600 K": [822, 624, 426, 236], "900 K": [857, 659, 460, 254]}}, "conductivity_over_relaxation_time_1e18_per_ohm_m_s": {"300 K": [0.012, 0.12, 1.2, 10], "600 K": [0.01, 0.1, 1.0, 9.5], "900 K": [0.0091, 0.091, 0.91, 8.7]}, "conductivity_over_relaxation_time_by_axis_1e18_per_ohm_m_s": {"best conducting": {"300 K": [0.025, 0.25, 2.5, 21], "600 K": [0.019, 0.19, 1.9, 16], "900 K": [0.015, 0.15, 1.5, 13]}, "second": {"300 K": [0.0065, 0.065, 0.65, 6.7], "600 K": [0.0068, 0.068, 0.68, 7.0], "900 K": [0.0068, 0.068, 0.68, 6.9]}, "third": {"300 K": [0.0041, 0.041, 0.4, 3.9], "600 K": [0.0049, 0.049, 0.5, 5.4], "900 K": [0.0058, 0.058, 0.58, 6.0]}}, "fermi_level_below_the_valence_band_top_eV": {"300 K": [-0.15, -0.09, -0.03, 0.06], "600 K": [-0.35, -0.23, -0.11, 0.04], "900 K": [-0.56, -0.38, -0.2, -0.01]}, "conductivity_mass_in_electron_masses": {"300 K": [2.4, 2.4, 2.4, 2.7], "600 K": [2.7, 2.7, 2.8, 3.0], "900 K": [3.1, 3.1, 3.1, 3.3]}, "seebeck_mass_in_electron_masses": {"300 K": [4.3, 4.3, 4.2, 3.5], "600 K": [3.8, 3.9, 3.8, 3.8], "900 K": [3.8, 3.8, 3.8, 3.8]}, "highest_power_factor_over_relaxation_time_1e10_W_per_m_K2_s": {"300 K": 13, "600 K": 28, "900 K": 42}, "doping_at_that_power_factor_per_cm3": {"300 K": 4e+20, "600 K": 1e+21, "900 K": 1e+21}, "seebeck_coefficient_at_that_power_factor_microvolt_per_K": {"300 K": 172, "600 K": 173, "900 K": 220}, "gap_of_these_bands_eV": 1.85}, "structure": {"cell": {"a": 5.319, "b": 3.466, "c": 7.907, "beta": 107.91}, "sites": [["Sc", "2e", 0.0291, 0.25, 0.3276], ["W", "2e", 0.4823, 0.25, 0.8165], ["N", "2e", 0.2062, 0.25, 0.606], ["N", "2e", 0.6291, 0.25, 0.1129], ["N", "2e", 0.783, 0.25, 0.759]], "relaxed_in": "r²SCAN", "starting_structure": "a calculated one from the Open Quantum Materials Database"}, "ground_state": {"method": "r²SCAN", "program": "dft", "energy_above_hull_meV_per_atom": 4, "magnetic_order": "none"}, "notes_on_the_results": {"notes": ["The bands have a gap of 1.85 eV, against a gap of 1.84 eV without spin–orbit coupling.", "Within 0.3 eV of their top, the valence bands have maxima at a point near k = (0.49, 0.14, −0.1) (2 valleys), at a point near k = (0, 0.37, 0.5) (2 valleys, 0.16 eV lower) and at a point near k = (0.5, 0.25, 0) (2 valleys, 0.22 eV lower). Here k is in the reciprocal axes of the conventional cell. Valleys with a barrier of under 15 meV between them count as one.", "The highest power factor is sought among the dopings of 10¹⁷ to 10²¹ per cm³ that give the coefficient the carriers' own sign, and leave the Fermi level within 0.5 eV of the gap. At 600 and 900 K it is still rising at one of those limits."]}, "run_times": {"this_property": ["r²SCAN+SOC single point with band energies, 3 runs (10 atoms, 72 k-points): from 12 s (bands at 41 k-points) to 28 s (bands at 270 k-points) on 16 vCPUs (AMD EPYC), summing to 53 s.", "BoltzTraP2, band interpolation and Boltzmann transport (10 atoms, 9 bands, 359 irreducible k-points): 8 s on 4 vCPUs (AMD EPYC).", "BoltzTraP2, band interpolation and search for valleys (10 atoms, 9 bands, 359 irreducible k-points): 4 s on 4 vCPUs (AMD EPYC).", "Together these used 15 vCPU-minutes."]}}